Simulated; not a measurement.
{"formula": "BaSc2S4", "space_group": "Cmcm", "property": "phonon spectrum", "method": {"name": "harmonic phonons by finite displacements in r²SCAN", "program": "The DFT code for the forces and phonopy 4.13 for the interpolation, with our own scripts for the force constants and sums", "known_error": "In our tests of r²SCAN on insulators without moments, the highest optical frequency at Γ, without any longitudinal shift, was typically 1.3% from the measured one (91 crystals) and the entropy at 298 K 1.2% (62), with nine in ten within about 6 and 4%, but one soft polar mode was 30% too low."}, "notes": ["The force constants are from frozen waves at 6 distinct wavevectors, on a superlattice that is at least 7 Å across.", "The LO–TO splitting is from Born charges and ε∞ found by perturbation theory with r²SCAN.", "The optical frequencies at Γ are without the shift of the longitudinal modes.", "On a superlattice under 10 Å across the displacements may be off by 5% or more, since it has few of the long waves on which they rest.", "The sums over the modes are given whether or not the crystal survives to each temperature, and leave out anharmonicity and thermal expansion.", "An instability between the calculated wavevectors could be missed, as could a weak one to a uniform strain.", "The Debye temperature is that of a Debye spectrum with the same mean frequency, and can lie far from the usual one, which rests on the sound waves.", "The dispersion's lines are in the reciprocal axes of the conventional cell, and run from Γ up to the wave that doubles the primitive cell. A point with * is interpolated, which is least sure for the lowest branches, and can make a real mode imaginary. At ζ = 0 the longitudinal modes have their shift for that direction. On a superlattice under 10 Å across, a low mode with * can be off by half or more, as one was in our test of HfVGe.", "Wavevectors q are in the reciprocal axes of the conventional cell. After ≡ comes the shortest equivalent one.", "The remaining notes are on the crystal's structure and ground state.", "The gap in r²SCAN is typically 20 to 30% too narrow, by our tests."], "caution": "The crystal's structure or ground state is in some doubt; see the notes after the results.", "values": {"has_imaginary_modes": false, "highest_frequency_cm-1": 400, "optical_frequencies_at_gamma_cm-1": [65, 71, 75, 80, 89, 106, 117, 118, 120, 128, 145, 155, 159, 159, 163, 165, 174, 175, 194, 217, 221, 222, 230, 236, 238, 239, 251, 253, 256, 257, 258, 274, 275, 300, 302, 320, 323, 361, 366], "highest_longitudinal_frequency_at_gamma_cm-1": 400, "frequencies_at_zone_boundary_cm-1": {"q = (0, 0, 1/2)": [39, 39, 42, 42, 67, 67, 93, 93, 98, 98, 119, 119, 135, 135, 159, 159, 162, 162, 175, 175, 197, 197, 203, 203, 232, 232, 238, 238, 241, 241, 255, 255, 257, 257, 288, 288, 314, 314, 332, 332, 390, 390], "q = (1, 0, 1/2) ≡ (0, 1, 1/2)": [52, 52, 69, 69, 76, 76, 95, 95, 97, 97, 108, 108, 143, 143, 164, 164, 165, 165, 174, 174, 177, 177, 202, 202, 226, 226, 238, 238, 243, 243, 256, 256, 261, 261, 308, 308, 311, 311, 325, 325, 366, 366], "q = (1, 0, 0) ≡ (0, 1, 0)": [55, 61, 69, 69, 72, 79, 95, 96, 96, 101, 106, 110, 124, 146, 156, 161, 163, 164, 174, 174, 185, 192, 192, 211, 231, 237, 238, 239, 242, 249, 252, 255, 256, 257, 280, 294, 307, 332, 335, 342, 357, 360], "q = (1/2, 1/2, 0)": [72, 76, 77, 77, 102, 109, 122, 135, 140, 142, 144, 146, 154, 155, 172, 176, 178, 192, 201, 202, 205, 209, 212, 216, 219, 221, 225, 228, 239, 246, 254, 259, 261, 264, 287, 289, 293, 296, 318, 320, 320, 327], "q = (1/2, 1/2, 1/2)": [74, 74, 76, 76, 104, 104, 128, 128, 141, 141, 144, 144, 156, 156, 177, 177, 190, 190, 197, 197, 203, 203, 214, 214, 220, 220, 224, 224, 247, 247, 254, 254, 263, 263, 288, 288, 300, 300, 314, 314, 325, 325]}, "dispersion_cm-1": {"(ζ, 0, 0)": {"ζ = 0": [0, 0, 0, 65, 71, 75, 80, 89, 107, 117, 118, 120, 128, 145, 155, 159, 163, 165, 174, 175, 194, 205, 217, 221, 222, 230, 236, 238, 251, 253, 256, 257, 258, 274, 275, 300, 302, 320, 323, 357, 361, 366], "ζ = 1/2*": [72, 76, 77, 77, 107, 109, 128, 130, 135, 139, 142, 146, 157, 158, 164, 177, 178, 197, 201, 202, 207, 209, 214, 219, 220, 220, 225, 228, 242, 250, 251, 254, 258, 264, 283, 287, 293, 303, 318, 318, 319, 330], "ζ = 1": [55, 61, 69, 69, 72, 79, 95, 96, 96, 101, 106, 110, 124, 146, 156, 161, 163, 164, 174, 174, 185, 192, 192, 211, 231, 237, 238, 239, 242, 249, 252, 255, 256, 257, 280, 294, 307, 332, 335, 342, 357, 360]}, "(0, ζ, 0)": {"ζ = 0": [0, 0, 0, 65, 71, 75, 80, 89, 106, 118, 120, 122, 128, 146, 155, 159, 159, 163, 166, 174, 175, 194, 217, 222, 230, 233, 238, 239, 251, 253, 256, 257, 258, 274, 275, 289, 302, 320, 323, 353, 363, 366], "ζ = 1/2*": [43, 46, 57, 65, 70, 75, 87, 88, 103, 114, 115, 118, 119, 135, 149, 161, 161, 173, 174, 175, 175, 198, 211, 216, 231, 233, 237, 239, 240, 248, 256, 258, 258, 266, 278, 296, 298, 323, 334, 351, 357, 363], "ζ = 1": [55, 61, 69, 69, 72, 79, 95, 96, 96, 101, 106, 110, 124, 146, 156, 161, 163, 164, 174, 174, 185, 192, 192, 211, 231, 237, 238, 239, 242, 249, 252, 255, 256, 257, 280, 294, 307, 332, 335, 342, 357, 360]}, "(0, 0, ζ)": {"ζ = 0": [0, 0, 0, 67, 71, 75, 80, 89, 106, 117, 118, 120, 135, 145, 155, 159, 159, 165, 167, 174, 175, 194, 217, 221, 222, 230, 236, 238, 239, 251, 253, 257, 258, 263, 275, 300, 302, 314, 320, 361, 366, 400], "ζ = 1/4*": [20, 21, 35, 57, 59, 83, 85, 89, 104, 108, 118, 120, 135, 138, 159, 159, 159, 165, 175, 175, 178, 197, 212, 212, 229, 231, 236, 238, 239, 248, 254, 257, 258, 259, 281, 295, 308, 318, 319, 347, 379, 397], "ζ = 1/2": [39, 39, 42, 42, 67, 67, 93, 93, 98, 98, 119, 119, 135, 135, 159, 159, 162, 162, 175, 175, 197, 197, 203, 203, 232, 232, 238, 238, 241, 241, 255, 255, 257, 257, 288, 288, 314, 314, 332, 332, 390, 390]}}, "density_of_states": {"bin_width_cm-1": 20, "percent_of_modes": [0, 0, 2, 8, 4, 5, 6, 7, 8, 8, 9, 9, 9, 5, 6, 5, 4, 2, 1, 0]}, "mean_frequency_cm-1": 198, "mean_frequency_by_element_cm-1": {"Ba": 95, "Sc": 199, "S": 224}, "debye_temperature_of_the_mean_frequency_K": 380, "widest_gap_cm-1": 0, "zero_point_energy_meV_per_atom": 36.9, "vibrational_free_energy_meV_per_atom": {"50 K": 37, "100 K": 34, "200 K": 18, "298 K": -8, "600 K": -130, "1000 K": -350}, "vibrational_entropy_J_per_K_mol_atoms": {"50 K": 2.4, "100 K": 8.8, "200 K": 20.9, "298 K": 29.7, "600 K": 46.4, "1000 K": 58.9}, "isochoric_heat_capacity_J_per_K_mol_atoms": {"50 K": 5.3, "100 K": 13.6, "200 K": 20.8, "298 K": 22.9, "600 K": 24.4, "1000 K": 24.7}, "isochoric_specific_heat_at_298_K_J_per_g_K": 0.451, "mean_on_site_force_constant_N_per_m": {"Ba": 90, "Sc": 120, "S": 103}, "rms_displacement_along_one_axis_at_298_K_Å": {"Ba": 0.095, "Sc": 0.089, "S": 0.09}, "rms_displacement_along_one_axis_at_0_K_Å": {"Ba": 0.039, "Sc": 0.048, "S": 0.052}, "rms_displacement_by_axis_at_298_K_Å": {"Ba": {"a": 0.079, "b": 0.103, "c": 0.101}, "Sc": {"a": 0.092, "b": 0.089, "c": 0.085}, "S": {"a": 0.087, "b": 0.093, "c": 0.091}}}, "structure": {"cell": {"a": 3.881, "b": 12.588, "c": 13.099}, "sites": [["Ba", "4c", 0, 0.1087, 0.25], ["Sc", "8f", 0, 0.3642, 0.0658], ["S", "4a", 0, 0, 0], ["S", "4c", 0, 0.4208, 0.25], ["S", "8f", 0, 0.2649, 0.6053]], "relaxed_in": "r²SCAN", "starting_structure": "a calculated one from the Alexandria database"}, "ground_state": {"method": "r²SCAN", "program": "dft", "energy_above_hull_meV_per_atom": 37, "magnetic_order": "none"}, "notes_on_the_results": {"notes": ["The zone's boundary is listed only where a wave doubles the cell. The softest mode there has 42% of its kinetic energy on Ba, 33% on S and 24% on Sc, and moves the atoms mostly along b.", "The spectrum has no gap wider than 6 cm⁻¹.", "The remaining notes are on the crystal's structure and ground state.", "The crystal lies 37 meV per atom above another structure of this formula, one built by analogy with a form of SrSc₂S₄, in space group Pnma."]}, "run_times": {"this_property": ["r²SCAN single point (14 atoms, 96 k-points): 25 s on 4 vCPUs (Intel Xeon).", "r²SCAN single point, 62 runs: from 8 s (14 atoms, 96 k-points) to 64 s (28 atoms, 48 k-points) on 16 vCPUs, summing to 26 min.", "r²SCAN DFPT permittivity and Born charges with their ground state (14 atoms, 48 k-points, further k-points of its own for the field's response): 32 s on 16 vCPUs (Intel Xeon).", "phonopy, phonon spectrum and thermal properties from given force constants (14 atoms): 6 s on 4 vCPUs (Intel Xeon).", "phonopy, phonon density of states from given force constants (14 atoms): 3 s on 4 vCPUs (Intel Xeon).", "phonopy, phonon dispersion from given force constants (14 atoms): 2 s on 4 vCPUs (Intel Xeon).", "Together these used 7.2 vCPU-hours."]}}